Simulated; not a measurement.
{"step": "Al(C2H5)3F* → Al(C2H5)3* + F*", "face": "Al₃Ti(110)", "about": "Part of a network of reactions for the thermal atomic layer deposition of Al3Ti on itself. The slab was cut from the crystal at rev-vdW-DF2's lattice (a = 3.833, c = 8.610 Å), and is 8.1 Å thick, with its lowest 57% of atoms held and Al outermost. In rev-vdW-DF2 it had the lowest surface energy of 23 endings of 9 low-index faces that aren't polar, each in its smallest cell, at chemical potentials midway between those of the film's equilibria with its two neighbouring solids. In rev-vdW-DF2's tests of this slab with Cl, CO and an adatom, a finer k-mesh than the energies' moved an energy of adsorption by up to 0.03 eV (1.9%), a wider cell (where the site was the same) by 0.007 eV (0.5%), and more held layers by 0.07 eV (4.5%), where the percentages are of those energies' mean size.", "method": "Plane-wave PAW DFT in our DFT code. rev-vdW-DF2 made the structures and vibrations, from starts that learned potentials proposed, and r²SCAN+rVV10, optB88-vdW and RPBE are single points on those structures. optB88-vdW is close kin to rev-vdW-DF2, so their agreement shows little, and RPBE has no dispersion, so it binds large fragments too weakly. A star marks what is adsorbed. Each fragment is alone in its cell on a clean face, where a film that grows is crowded and rough. Energies are electronic, with no zero-point energy unless they say so. The slab is Al66Ti18, with its lowest 48 atoms held, in a cell of 1.40 nm² by 27.5 Å, with a dipole correction. Its k-mesh is 2×2 shifted for structures and 3×3 shifted for energies, which are extrapolated from a Gaussian smearing of 0.2 eV. Each energy had a search for lower electronic states. rev-vdW-DF2's also tested for a magnet, and the other methods have spin only where it found one. Wavenumbers are with the slab held still, so by the reduced mass the stretch of a bond to one of its atoms is too low, by up to about half where that atom is much the lighter. Reactants and products are each at their lowest found, and apart, from runs that aren't among those timed here. For a metal complex that any cycle doses, a whole silane, H2, O2, O3 and N2O, that is only among the forms in which it lands from the gas. Atoms count as bonded within 1.22 times the sum of their covalent radii plus 0.1 Å, and hollows of different stacking aren't told apart.", "search": "The learned potential PET-MAD began 18 scans and 40 guesses with the bonds half made, and refined the lowest, which it also tried at 24 other places. Another learned potential climbed from 32 copies of the lowest tops. DFT tried 4 of the lowest paths, and a lower one may exist. Moves between sites and conformers are taken to be faster than the step. One calculator jumped between all these structures, which is the likely cause of any warning on its trajectory's energy.", "known_errors": ["Against 15 barriers of small molecules on Ru, Rh, Ir and NiAl, derived from measurements (three are those of functionals that match molecular beams, one of them RPBE), the mean absolute error was 0.41 eV (46% of the mean size) in rev-vdW-DF2, 0.50 (55%) in r²SCAN+rVV10, 0.35 (39%) in optB88-vdW and 0.16 (18%) in RPBE. On average rev-vdW-DF2 put the 7 from the gas 0.56 eV (77%) too low, the 5 splittings on the surface 0.29 eV (31%) too low and the 3 recombinations 0.28 eV (22%) too high. In rev-vdW-DF2, 29 differences between them of over 0.2 eV (0.87 on average) were 58% off, and 86% had the right sign. So rev-vdW-DF2 missed our pass mark (0.2 eV and 25%, with differences under 50% off and 85% right in sign). RPBE met it. Trends between faces are barely tested. No measured case had a halogen, a precursor or a large ligand, or was on Mo or a silicide.", "In all 26 whole reactions that were checked against tabulated enthalpies (of metal halides, carbonyls and RuO₄), all four methods put the way from the gaseous precursor to the film too far uphill, by a mean 1.6 to 1.9 eV a molecule (47% to 57% of the mean size). Their spread doesn't show this error, and how it's shared among the steps is unknown.", "A random 162 steps were searched again on PET-MAD alone, about three times as hard and from another seed. In rev-vdW-DF2 its top was over 0.1 eV lower (about 14% of a typical barrier) in 24, and that much higher in 11. Only 10 of the lower ones were converged saddles that lead to the products, and those were at most 0.5 eV lower.", "As a test of the program alone, VASP made r²SCAN+rVV10 single points on the same structures for 1099 steps of smaller fragments without spin. Its barriers differed from our DFT code's by a mean 0.004 eV (0.6% of their mean size), and by at most 0.03."], "outcome": "On the lowest proposed path DFT couldn't converge this step's saddle, so the barrier is only an estimate, which may be too high or too low. The top is no stationary point: DFT relaxed it with its reacting coordinates held where PET-MAD's path was highest, and with springs on any other bond within the adsorbate that was about to part. ", "in_rev-vdW-DF2": {"apart": {"Al(C2H5)3F*": "F to 1 Al", "F*": "F to 2 Al"}, "at_the_top": {"bonds_to_the_slab_Å": {"F23–Al(s)": [1.91, 1.96]}, "own_bonds_Å": {"Al1–C2": 1.98, "C2–C5": 1.54, "Al1–C9": 1.98, "C9–C12": 1.54, "Al1–C16": 2.0, "C16–C19": 1.54}, "bader_charge_e": -1.08, "bader_charges_e": {"Al1": 2.22, "C2": -0.66, "C5": 0.03, "C9": -0.67, "C12": 0.03, "C16": -0.66, "C19": 0.03, "F23": -1.0}, "work_function_eV": {"clean": 4.3, "with_it": 4.25}, "largest_move_of_a_slab_atom_Å": 0.09, "structure_Å": "Al1 0.00 0.00 3.67; C2 -1.26 -1.37 4.32; H3 -1.06 -1.54 5.40; H4 -2.29 -0.97 4.29; C5 -1.18 -2.71 3.57; H6 -0.17 -3.15 3.61; H7 -1.87 -3.47 3.99; H8 -1.44 -2.59 2.51; C9 -0.31 1.95 3.82; H10 -1.17 2.21 3.17; H11 -0.65 2.18 4.85; C12 0.90 2.83 3.45; H13 1.25 2.63 2.42; H14 0.68 3.91 3.52; H15 1.77 2.63 4.11; C16 1.83 -0.59 3.11; H17 2.28 0.21 2.48; H18 1.78 -1.50 2.49; C19 2.76 -0.84 4.32; H20 3.78 -1.12 4.01; H21 2.38 -1.65 4.96; H22 2.85 0.06 4.96; F23 -1.80 0.00 1.37; Al(s) -3.25 0.07 0.05; Al(s) -0.48 0.07 -0.01"}}, "notes": ["Al(C2H5)3* has no energy, as it relaxed to Al(C2H5)* + 2 C2H5*."], "run_times": ["a search for a fragment's poses with the learned potential PET-MAD (107 atoms): 1,175 s on 16 vCPUs (Intel Xeon).", "a search for a step's saddles with the learned potential PET-MAD (107 atoms): 1,322 s on 16 vCPUs (AMD EPYC).", "rev-vdW-DF2 search for a saddle and its ends in our DFT code, with the learned potential PET-MAD choosing the steps (107 atoms): 4,323 s on 16 vCPUs (AMD EPYC).", "rev-vdW-DF2 relaxation of a slab in our DFT code (84 atoms): 22 s on 16 vCPUs (AMD EPYC).", "rev-vdW-DF2 single point on a slab in our DFT code, with a search for lower electronic states, 3 runs (84 to 107 atoms): 15 to 360 s each on 16 vCPUs (AMD EPYC, Intel Xeon).", "r²SCAN+rVV10 single point on a slab in our DFT code, with a search for lower electronic states, 2 runs (84 to 107 atoms): 85 to 442 s each on 16 vCPUs (AMD EPYC, Intel Xeon).", "optB88-vdW single point on a slab in our DFT code, with a search for lower electronic states, 2 runs (84 to 107 atoms): 29 to 148 s each on 16 vCPUs (AMD EPYC, Intel Xeon).", "RPBE single point on a slab in our DFT code, with a search for lower electronic states, 2 runs (84 to 107 atoms): 21 to 32 s each on 16 vCPUs (AMD EPYC).", "searches for saddles and their ends with a learned potential, and not DFT (107 atoms): 23 s on one shared H100.", "rev-vdW-DF2 force constants of an adsorbate by finite differences in our DFT code, 4 runs (107 atoms): 387 to 2,021 s each on 16 vCPUs (AMD EPYC, Intel Xeon)."]}